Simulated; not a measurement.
{"formula": "RbTl4F5", "space_group": "I4/m", "property": "effective masses", "method": {"name": "r²SCAN without spin–orbit coupling or phonons, as the bare bands' conductivity masses, averaged over each edge's carriers at 300 K", "program": "The DFT code and BoltzTraP2 26.3.1", "known_error": "Without spin–orbit coupling, masses in compounds of Tl, Pb, Bi, Po or At can be far off, and in our tests on two lead chalcogenides were about four times the measured ones or more."}, "notes": ["A carrier's mass is the harmonic mean over directions.", "The distance to the next band is the least at one k-point, among the states within 0.1 eV of the edge.", "Spin–orbit coupling on its heavy atoms can change the masses markedly.", "Coordinates of k are in the reciprocal axes of the conventional cell.", "The remaining notes are on the crystal's structure and ground state.", "Without spin–orbit coupling, the gap in r²SCAN of a halide of Tl or Pb is typically about 10% too narrow.", "With spin–orbit coupling a gap in r²SCAN is usually too narrow, so it needn't be nearer the real one than the gap without."], "values": {"electron_mass_mₑ": 0.77, "electron_masses_by_direction_mₑ": {"in the ab plane": 1.1, "along c": 0.5}, "electron_density_of_states_mass_mₑ": 1.9, "effective_density_of_conduction_states_at_300_K_per_cm3": 6.7e+19, "conduction_bottom_at": "zone-boundary point k = (0.5, 0, 0.5)", "distance_to_the_next_conduction_band_eV": 0.56, "hole_mass_mₑ": 0.95, "hole_masses_by_direction_mₑ": {"in the ab plane": 1.1, "along c": 0.71}, "hole_density_of_states_mass_mₑ": 2.9, "effective_density_of_valence_states_at_300_K_per_cm3": 1.2e+20, "valence_top_at": "zone-boundary point k = (0.5, 0, 0.5)", "distance_to_the_next_valence_band_eV": 0.15}, "structure": {"cell": {"a": 8.83, "c": 5.58}, "sites": [["Rb", "2a", 0, 0, 0], ["Tl", "8h", 0.1998, 0.4028, 0], ["F", "2b", 0, 0, 0.5], ["F", "8h", 0.0933, 0.6935, 0]], "relaxed_in": "r²SCAN", "starting_structure": "a calculated one from the Alexandria database"}, "ground_state": {"method": "r²SCAN", "program": "dft", "energy_above_hull_meV_per_atom": 46, "magnetic_order": "none"}, "run_times": {"this_property": ["r²SCAN single point with band energies (10 atoms, 45 k-points, bands at 42 k-points): 11 s on 4 vCPUs (Intel Xeon).", "r²SCAN single point with band energies, 4 runs (10 atoms, 45 k-points): from 11 s (bands at 259 k-points) to 19 s (bands at 320 k-points) on 16 vCPUs (Intel Xeon), summing to 66 s.", "BoltzTraP2, band interpolation and Boltzmann transport (10 atoms, 4 bands, 444 irreducible k-points): 4 s on 4 vCPUs (Intel Xeon).", "Together these used 19 vCPU-minutes."]}}